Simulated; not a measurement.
{"material": "amorphous Si₈₄Zr₁₆ oxynitride with 57% N", "family": "silicate glasses and oxynitrides", "design": {"base": "Si", "second": "Zr", "second_percent": 16, "third": null, "third_percent": 0, "fourth": null, "fourth_percent": 0, "nitrogen": 57}, "nominal_atomic_percent": {"N": 34.7, "O": 26.18, "Si": 32.86, "Zr": 6.26}, "method": "One cell of this glass, which learned potentials quenched from the melt and DFT then relaxed. One cell's values scatter about the glass's. Springs kept the hot anions from pairing. So fast a quench leaves more disorder than a real glass has, and the composition may really crystallise or unmix. VASP then calculated the cells in r²SCAN+rVV10 at one k-point, without spin. A cell counts as relaxed if no force is over 0.15 eV/Å. A learned potential proposes how the ions follow a strain or a field, and directions in which it slides are pinned. That can leave one cell's modulus a fifth too high. The moduli are Voigt's averages, an upper bound. Neighbours are counted within 1.32 times the cation's usual distance to its three nearest anions, and their means are over the cations. The mean bond length averages each kind of bond's median. The formation energy is from the elements' crystals and molecules, whose runs had their own cutoff and k-meshes, with no correction. The electrons' responses are plain r²SCAN's. The spectrum is of independent electrons on a finer mesh, with the empty bands raised by HSE06's shift. Tauc's line is fitted where α is 30,000 to 200,000 per cm, and no gap is given where it ends well below the cells' lowest transitions. The index is at 633 nm, from ε∞ in a finite field, with that spectrum's dispersion.", "check_against_measurements": {"summary": "Against measurements on dense films and bulk glasses of oxides and oxynitrides, this method's mean error, and its root-mean-square error in a change, were: density 1% low and 5% (45 cases); Young's modulus 18% low and 21% (29 cases); index 1% high and 3% (34 cases); dielectric constant κ 3% low and 37% (76 cases); Tauc gap 13% low and 23% (31 cases, and 1 with no value). Over amorphous materials of all sorts, they were 1% high and 2% for 50 bond lengths, and 1% high and 13% for 53 coordination numbers. No formation energy or thermal conductivity was compared.", "properties": {"density": {"bar": "met", "least_change_taken_as_resolved": "12%"}, "Young's modulus": {"bar": "missed, with an error in a change of 21% (23% among films), against a bar of 11% and 64% for predicting no change", "least_change_taken_as_resolved": "26%"}, "refractive index": {"bar": "missed, with an error in a change of 4.1% among films, against a bar of 3.5% and 19% for predicting no change", "least_change_taken_as_resolved": "7%"}, "dielectric constant κ": {"bar": "missed, with an error in a change of 37% (45% among films), against a bar of 15% and 90% for predicting no change", "least_change_taken_as_resolved": "57%"}, "Tauc gap": {"bar": "missed, with an error in a change of 23%, against a bar of 9% and 39% for predicting no change", "least_change_taken_as_resolved": "26%"}, "mean bond length": {"bar": "missed, with an error in a change of 2.7% among films, against a bar of 2% and 22% for predicting no change", "least_change_taken_as_resolved": "4%"}, "mean coordination number": {"bar": "missed, with an error in a change of 13% (15% among films), against a bar of 10% and 69% for predicting no change", "least_change_taken_as_resolved": "17%"}}}, "atoms_in_the_cell": {"N": 34, "O": 25, "Si": 32, "Zr": 6}, "density_g_per_cm3": 3.305, "youngs_modulus_gpa": 152.6, "mean_coordination": 4.237, "mean_bond_length_angstrom": 1.791, "formation_energy_ev_per_atom": -1.889, "static_dielectric_constant": 9.755, "refractive_index": 1.959, "tauc_gap_ev": 4.089, "bulk_modulus_gpa": 100.213, "shear_modulus_gpa": 61.226, "electronic_dielectric_constant": 3.717, "hse06_gap_between_levels_at_gamma_ev": 4.09, "failures": [], "structure_from_the_learned_potential": {"cubic_cell_side_angstrom": 10.539, "positions_angstrom": {"N": [[0.509, 8.39, 8.035], [9.757, 7.387, 4.642], [9.516, 6.906, 9.968], [9.751, 5.954, 7.427], [10.039, 0.048, 9.537], [3.984, 8.695, 1.157], [8.131, 9.218, 8.039], [5.895, 4.633, 5.258], [5.51, 5.044, 2.421], [7.521, 6.965, 6.094], [9.952, 2.747, 3.134], [5.927, 1.044, 4.726], [5.358, 2.926, 10.016], [8.793, 8.546, 2.553], [7.642, 1.33, 9.282], [7.765, 9.483, 5.051], [9.51, 1.723, 0.953], [9.929, 2.513, 5.962], [4.203, 0.583, 0.711], [5.872, 2.374, 7.24], [1.915, 6.424, 8.933], [7.117, 4.258, 8.149], [1.454, 8.817, 10.506], [9.081, 4.738, 5.285], [6.141, 9.711, 2.589], [8.06, 5.066, 0.686], [3.771, 7.142, 6.779], [4.319, 4.665, 7.838], [7.654, 5.998, 3.362], [5.354, 5.703, 10.154], [3.469, 5.416, 4.42], [3.067, 4.107, 10.31], [3.588, 8.931, 8.815], [2.64, 6.44, 1.123]], "O": [[1.633, 0.919, 5.296], [10.412, 9.991, 4.356], [5.688, 9.203, 6.735], [2.855, 8.179, 4.534], [5.372, 7.213, 4.473], [6.011, 7.408, 8.389], [10.086, 10.533, 6.834], [3.546, 0.021, 3.279], [1.552, 1.734, 7.493], [0.828, 0.417, 2.171], [8.01, 9.688, 0.368], [7.354, 3.188, 2.461], [9.807, 2.851, 8.908], [3.91, 0.686, 6.635], [10.101, 6.134, 2.119], [1.256, 8.51, 2.39], [0.462, 4.831, 0.163], [3.154, 3.07, 5.712], [1.819, 2.662, 1.567], [4.186, 3.015, 3.154], [1.901, 5.175, 6.6], [6.667, 7.581, 0.89], [1.07, 4.109, 4.379], [8.106, 0.742, 3.085], [5.819, 9.826, 9.547]], "Si": [[2.689, 1.673, 6.344], [8.555, 2.126, 2.391], [0.358, 1.274, 6.406], [2.354, 4.44, 5.224], [7.402, 10.148, 9.388], [5.748, 4.12, 6.928], [7.31, 8.852, 1.647], [9.102, 6.866, 3.129], [10.53, 6.834, 8.602], [9.856, 9.641, 8.144], [7.192, 4.802, 2.147], [4.313, 9.749, 10.214], [3.833, 7.015, 5.027], [3.028, 5.807, 7.583], [1.967, 8.313, 8.992], [5.393, 1.175, 6.196], [4.773, 8.191, 7.721], [6.643, 6.182, 4.804], [4.55, 4.338, 9.543], [6.517, 2.587, 8.871], [9.657, 5.675, 0.603], [2.302, 8.069, 1.222], [10.09, 3.555, 4.626], [7.274, 8.679, 6.528], [1.998, 5.367, 10.525], [0.436, 2.015, 1.955], [6.905, 0.011, 3.949], [9.204, 8.994, 4.278], [9.308, 1.593, 9.782], [4.766, 4.38, 3.809], [4.513, 10.094, 2.097], [9.161, 6.321, 5.856]], "Zr": [[3.799, 2.613, 1.166], [7.237, 6.211, 9.498], [1.82, 9.759, 3.894], [4.804, 6.576, 1.261], [10.31, 9.7, 0.937], [9.135, 3.928, 7.348]]}}, "structure_relaxed_by_dft": {"cubic_cell_side_angstrom": 10.527, "positions_angstrom": {"N": [[0.509, 8.364, 8.026], [9.751, 7.408, 4.641], [9.502, 6.897, 9.965], [9.719, 5.946, 7.431], [10.054, 0.05, 9.516], [3.974, 8.693, 1.153], [8.132, 9.22, 8.021], [5.902, 4.622, 5.256], [5.496, 5.021, 2.415], [7.514, 6.969, 6.084], [9.936, 2.747, 3.126], [5.896, 1.061, 4.713], [5.36, 2.914, 10.013], [8.772, 8.531, 2.543], [7.652, 1.328, 9.267], [7.749, 9.488, 5.041], [9.509, 1.734, 0.943], [9.876, 2.479, 5.94], [4.188, 0.592, 0.716], [5.867, 2.347, 7.232], [1.91, 6.411, 8.931], [7.104, 4.247, 8.147], [1.452, 8.817, 10.489], [9.098, 4.743, 5.289], [6.13, 9.712, 2.581], [8.043, 5.074, 0.692], [3.767, 7.139, 6.776], [4.317, 4.662, 7.834], [7.649, 5.983, 3.37], [5.361, 5.682, 10.153], [3.469, 5.402, 4.431], [3.068, 4.099, 10.303], [3.579, 8.936, 8.805], [2.638, 6.436, 1.128]], "O": [[1.63, 0.944, 5.255], [10.381, 10.031, 4.312], [5.684, 9.22, 6.733], [2.834, 8.161, 4.521], [5.363, 7.204, 4.469], [6.006, 7.413, 8.385], [10.112, 10.474, 6.798], [3.533, 0.024, 3.286], [1.529, 1.719, 7.468], [0.847, 0.434, 2.143], [8.012, 9.68, 0.361], [7.344, 3.175, 2.451], [9.819, 2.849, 8.889], [3.89, 0.658, 6.635], [10.089, 6.121, 2.13], [1.239, 8.51, 2.379], [0.458, 4.825, 0.168], [3.178, 3.064, 5.735], [1.829, 2.69, 1.575], [4.181, 2.996, 3.184], [1.893, 5.162, 6.599], [6.644, 7.583, 0.887], [1.085, 4.043, 4.394], [8.087, 0.738, 3.062], [5.811, 9.838, 9.533]], "Si": [[2.687, 1.663, 6.334], [8.55, 2.12, 2.377], [0.341, 1.256, 6.363], [2.362, 4.42, 5.229], [7.399, 10.138, 9.368], [5.739, 4.098, 6.923], [7.297, 8.853, 1.64], [9.091, 6.861, 3.136], [10.516, 6.814, 8.599], [9.86, 9.627, 8.133], [7.181, 4.792, 2.148], [4.305, 9.753, 10.201], [3.821, 7.004, 5.028], [3.023, 5.798, 7.581], [1.96, 8.306, 8.979], [5.391, 1.123, 6.205], [4.764, 8.198, 7.714], [6.64, 6.177, 4.805], [4.547, 4.325, 9.536], [6.514, 2.576, 8.859], [9.642, 5.67, 0.613], [2.294, 8.066, 1.215], [10.074, 3.54, 4.625], [7.27, 8.679, 6.516], [1.997, 5.354, 10.525], [0.447, 2.036, 1.95], [6.881, 0.031, 3.946], [9.186, 9.011, 4.259], [9.317, 1.585, 9.76], [4.771, 4.369, 3.819], [4.502, 10.093, 2.103], [9.159, 6.329, 5.853]], "Zr": [[3.811, 2.62, 1.186], [7.234, 6.201, 9.484], [1.807, 9.753, 3.884], [4.795, 6.565, 1.259], [10.314, 9.696, 0.94], [9.121, 3.908, 7.332]]}}, "run_times": ["melt and quench on the learned potential PET-MAD-S 1.6 (with VASP's single points, to correct its pressure), 6 runs (97 to 105 atoms): 6,334 to 7,183 s each on 4 vCPUs (AMD EPYC).", "r²SCAN+rVV10 relaxation in VASP, 6 runs (97 to 105 atoms): 277 to 836 s each on 16 vCPUs (AMD EPYC).", "r²SCAN response to a field in VASP, 4 runs (97 to 100 atoms): 1,134 to 1,876 s each on 16 vCPUs (AMD EPYC).", "r²SCAN+rVV10 force constants in VASP, 4 runs (97 to 100 atoms): 482 to 696 s each on 16 vCPUs (AMD EPYC).", "r²SCAN+rVV10 elastic constants in VASP, 6 runs (97 to 105 atoms): 414 to 999 s each on 16 vCPUs (AMD EPYC).", "HSE06 levels in VASP, 4 runs (97 to 100 atoms): 110 to 177 s each on 16 vCPUs (AMD EPYC).", "r²SCAN optical spectrum in VASP, 4 runs (97 to 100 atoms): 297 to 399 s each on 16 vCPUs (AMD EPYC, Intel Xeon)."]}